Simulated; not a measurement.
{"material": "amorphous SiO₂/largely crystalline HfO₂ with an oxide layer of 50% Li and 50% Lu", "family": "dipole layers between amorphous silica and largely crystalline hafnia", "design": {"dopant": "Li", "codopant": "Lu", "share": 50}, "added_cations_1e14_per_cm2": {"Li": 3.63, "Lu": 3.63}, "method": "Learned potentials made this structure. NEP89 quenched the two films, and PET-MAD relaxed them, and then, with every mass set to 25 u, melted the middle of the stack at 5000 K, held it at 3200 K for 4.5 ps, cooled it to 1400 K in 9 ps and then to 100 K, and relaxed it. r²SCAN at 500 eV (PAW, Γ point, dipole correction) then relaxed it for up to 12 steps, towards 0.12 eV/Å. Atoms tagged 0 stayed where the potentials put them, and those tagged 2 moved as one body. The undoped stacks' and crystalline oxides' values were calculated beforehand in the DFT code, with the same PAW files. A threshold shift is the vacuum step of a blank, which is the same stack with a layer of HfO₂, less this stack's.", "check_against_measurements": "This method missed its check: for six elements, differences between mean shifts were 0.32 V off, where 0.25 was allowed and predicting no change gives 0.44. That supports a large change's direction, and not its size. The other quantities are unchecked. No measured shift was compared for Li. No measured shift was compared for Lu.", "limits": "There is no silicon channel, gate metal or fixed charge, and the layer was put at the interface by hand. The potentials have no explicit long-range electrostatics. PET-MAD's energies favour large dipoles more than r²SCAN's do, so it probably exaggerates differences between layers. The slab's free faces can set its gap. The melt's height is fixed by an assumed volume for each oxide, which the added thickness mostly repeats.", "note": "This is one small glass. Its step scatters from glass to glass by 0.6 to 1.2 V, depending on the layer, so only the mean of many is a prediction. A state's shares are as the DFT code divides it among the atoms, and another division would give other shares.", "zero_of_the_shifts": "The blank only adds HfO₂ to HfO₂, which should shift nothing, yet its vacuum step lies 0.26 ± 0.05 V from that of the stack with no layer, for an unknown cause. So the zero of these shifts is unsure by about that much, and those from the blank were mostly more negative than the measured ones.", "threshold_shift_of_all_cells_V": {"mean": -0.632, "standard_error": 0.084, "cells": 128, "mean_from_the_stack_with_no_layer": -0.367}, "r2SCAN": {"vacuum_step_hafnia_less_silica_eV": -1.445, "slab_gap_eV": 3.95, "highest_filled_state_shares": {"O": 0.93, "Si": 0.04, "Hf": 0.0, "Li": 0.01, "Lu": 0.0}, "lowest_empty_state_shares": {"O": 0.4, "Si": 0.0, "Hf": 0.59, "Li": 0.0, "Lu": 0.01}, "threshold_shift_V": -0.195, "largest_force_left_eV_per_angstrom": 0.053, "dopants": {"Li": {"effective_coordination_number": 2.87, "oxygen_bond_angstrom": 1.908, "share_of_its_oxygens_on_Si": 0.42, "share_of_its_oxygens_on_Hf": 0.83}, "Lu": {"effective_coordination_number": 5.69, "oxygen_bond_angstrom": 2.239, "share_of_its_oxygens_on_Si": 0.05, "share_of_its_oxygens_on_Hf": 0.95}}, "Si_O_Si_bridges": 44, "oxygens_on_one_Si": 8, "O_O_bonds": 0}, "HSE06_on_that_structure": {"vacuum_step_hafnia_less_silica_eV": -1.589, "slab_gap_eV": 4.985}, "structure_from_the_learned_potentials": {"cell_angstrom": [10.5, 10.5, 28.0], "elements": "O O Si O Si O Si O O O O Si O Si O O Si O O O O O O Si O O O O Si O O O Si Si Si O O Si O O Si O Si O O Si Si O O Si O Si Si O Si Si O O O O O O O O O O O Si O O Si Si O O Hf Hf O O O Hf Hf O O O O Hf Hf O Hf O Hf Hf O O O O O O O Hf Hf O O O O O O O O O Hf Hf O O O Hf Hf O O Hf O Hf O O O O Hf O Hf Hf O Hf Hf O O O O O Hf O Hf O O O O O Li Li Lu Lu O Li Lu O Lu O O O Li O", "tags": "0000110011101101010100000011000010000101101100111010111101000110010010101112212211121221222121112122111121111221121212222122211122211222121212211111111111111111", "positions_angstrom": [[2.664, 7.051, 7.351], [5.564, 3.476, 7.822], [6.219, 0.589, 6.852], [2.446, 10.055, 8.762], [6.298, 4.888, 12.605], [7.725, 9.994, 10.382], [6.163, 3.412, 6.322], [1.375, 8.033, 5.318], [7.965, 8.604, 13.072], [6.765, 6.884, 9.921], [9.593, 6.844, 15.334], [8.824, 4.387, 7.14], [5.645, 6.336, 12.106], [8.413, 3.022, 11.682], [7.292, 1.156, 7.964], [9.966, 3.562, 11.73], [5.41, 6.345, 5.828], [4.141, 6.904, 9.778], [6.736, 7.254, 5.519], [0.234, 10.029, 10.07], [0.376, 8.959, 7.57], [8.032, 5.595, 7.82], [9.531, 3.603, 8.38], [0.558, 3.048, 8.402], [3.46, 4.846, 8.401], [6.916, 9.828, 6.118], [7.122, 8.351, 18.175], [7.325, 4.264, 11.518], [0.179, 8.973, 5.971], [4.008, 6.889, 5.134], [3.392, 2.081, 8.423], [5.607, 4.732, 5.505], [0.917, 4.027, 11.211], [7.649, 8.38, 6.31], [3.836, 6.4, 8.278], [9.908, 4.815, 5.999], [5.872, 1.86, 5.855], [0.332, 9.777, 11.71], [5.21, 6.528, 7.427], [1.359, 7.741, 9.613], [3.843, 3.245, 11.842], [7.77, 8.082, 7.92], [5.416, 7.229, 10.733], [9.363, 6.847, 9.766], [9.162, 8.438, 5.672], [3.307, 0.58, 7.8], [8.002, 6.828, 8.892], [8.163, 2.085, 10.355], [2.274, 3.726, 12.105], [0.934, 4.253, 5.894], [0.847, 5.629, 11.023], [4.21, 3.451, 8.686], [7.289, 0.932, 9.626], [3.852, 1.678, 12.29], [1.092, 9.214, 8.98], [7.947, 9.905, 12.049], [0.987, 2.714, 5.272], [4.915, 4.012, 12.835], [1.383, 4.032, 7.423], [1.86, 5.415, 5.261], [4.829, 0.07, 7.548], [1.181, 3.145, 9.868], [5.701, 1.031, 10.032], [2.594, 0.757, 6.345], [7.766, 3.491, 6.34], [7.627, 3.205, 15.873], [0.278, 0.039, 5.465], [2.464, 6.873, 5.731], [5.101, 8.711, 11.269], [0.528, 1.597, 7.654], [0.252, 7.068, 10.594], [1.073, 1.298, 6.124], [2.375, 3.167, 17.944], [7.683, 3.202, 18.72], [8.892, 4.996, 18.734], [2.385, 8.702, 22.445], [0.914, 8.705, 21.051], [6.617, 0.208, 12.601], [8.885, 8.713, 20.844], [2.386, 1.7, 22.444], [8.911, 8.889, 18.754], [9.444, 0.005, 12.249], [4.63, 8.629, 17.056], [1.239, 10.454, 22.866], [10.075, 10.263, 14.862], [2.386, 5.198, 22.442], [10.302, 3.452, 21.329], [4.796, 3.398, 19.194], [7.639, 5.204, 22.429], [3.684, 6.951, 22.815], [5.048, 6.953, 21.339], [3.612, 1.659, 18.596], [3.682, 10.451, 22.82], [2.132, 7.139, 18.324], [1.865, 5.292, 16.148], [9.916, 8.854, 17.032], [8.885, 1.703, 20.847], [1.773, 1.622, 15.445], [0.917, 5.201, 21.046], [5.046, 10.452, 21.342], [0.76, 6.986, 16.685], [10.183, 3.474, 19.276], [1.704, 8.518, 15.907], [4.763, 6.972, 19.128], [3.631, 8.706, 20.859], [7.123, 5.283, 13.951], [9.714, 6.94, 19.066], [7.715, 0.378, 18.524], [10.2, 1.697, 16.957], [6.161, 8.704, 21.046], [5.05, 3.452, 21.339], [8.638, 4.913, 15.391], [5.089, 1.663, 17.227], [6.163, 1.701, 21.052], [4.747, 5.334, 16.881], [10.304, 6.953, 21.328], [3.447, 8.704, 18.647], [8.936, 6.956, 22.797], [6.493, 10.45, 22.864], [7.638, 8.704, 22.431], [8.889, 5.205, 20.844], [8.634, 8.758, 15.052], [1.238, 3.453, 22.866], [8.934, 10.455, 22.807], [3.635, 1.699, 20.858], [6.858, 7.706, 15.528], [4.983, 0.162, 11.586], [10.08, 3.624, 14.858], [7.64, 1.702, 22.435], [10.3, 10.455, 21.332], [3.683, 3.448, 22.815], [9.221, 1.72, 18.712], [0.987, 10.383, 16.267], [6.163, 5.204, 21.045], [6.494, 3.456, 22.86], [1.241, 6.95, 22.86], [7.458, 5.518, 17.317], [8.934, 3.454, 22.8], [5.971, 7.034, 17.187], [3.635, 5.199, 20.858], [1.012, 3.329, 16.329], [0.917, 1.704, 21.05], [6.495, 6.954, 22.858], [10.171, 10.475, 19.267], [4.799, 10.433, 19.223], [1.635, 10.318, 12.39], [2.174, 1.209, 13.398], [3.536, 5.448, 15.438], [3.343, 5.215, 18.591], [6.155, 10.238, 17.19], [10.028, 4.87, 17.101], [6.675, 7.256, 13.649], [8.797, 1.64, 14.88], [0.074, 8.114, 11.825], [6.109, 3.618, 17.281], [2.425, 10.476, 17.997], [4.372, 3.502, 10.33], [7.569, 10.409, 15.616], [6.55, 1.701, 19.27], [8.13, 2.345, 13.079]]}, "structure_after_r2SCAN": {"cell_angstrom": [10.5, 10.5, 28.0], "elements": "O O Si O Si O Si O O O O Si O Si O O Si O O O O O O Si O O O O Si O O O Si Si Si O O Si O O Si O Si O O Si Si O O Si O Si Si O Si Si O O O O O O O O O O O Si O O Si Si O O Hf Hf O O O Hf Hf O O O O Hf Hf O Hf O Hf Hf O O O O O O O Hf Hf O O O O O O O O O Hf Hf O O O Hf Hf O O Hf O Hf O O O O Hf O Hf Hf O Hf Hf O O O O O Hf O Hf O O O O O Li Li Lu Lu O Li Lu O Lu O O O Li O", "tags": "0000110011101101010100000011000010000101101100111010111101000110010010101112212211121221222121112122111121111221121212222122211122211222121212211111111111111111", "positions_angstrom": [[2.664, 7.051, 7.351], [5.564, 3.476, 7.822], [6.219, 0.589, 6.852], [2.446, 10.055, 8.762], [6.168, 4.869, 12.465], [7.639, 9.981, 10.303], [6.163, 3.412, 6.322], [1.375, 8.033, 5.318], [7.818, 8.535, 12.909], [6.721, 6.908, 9.896], [9.285, 6.74, 15.169], [8.824, 4.387, 7.14], [5.47, 6.3, 12.001], [8.303, 3.088, 11.57], [7.292, 1.156, 7.964], [9.859, 3.612, 11.657], [5.41, 6.345, 5.828], [4.078, 6.976, 9.746], [6.736, 7.254, 5.519], [0.209, 10.043, 10.055], [0.376, 8.959, 7.57], [8.032, 5.595, 7.82], [9.531, 3.603, 8.38], [0.558, 3.048, 8.402], [3.46, 4.846, 8.401], [6.916, 9.828, 6.118], [6.73, 8.258, 17.957], [7.198, 4.311, 11.34], [0.179, 8.973, 5.971], [4.008, 6.889, 5.134], [3.392, 2.081, 8.423], [5.607, 4.732, 5.505], [0.843, 4.042, 11.2], [7.649, 8.38, 6.31], [3.836, 6.4, 8.278], [9.908, 4.815, 5.999], [5.872, 1.86, 5.855], [0.243, 9.782, 11.697], [5.21, 6.528, 7.427], [1.322, 7.75, 9.622], [3.747, 3.219, 11.821], [7.77, 8.082, 7.92], [5.361, 7.262, 10.683], [9.327, 6.833, 9.772], [9.162, 8.438, 5.672], [3.307, 0.58, 7.8], [7.976, 6.825, 8.889], [8.137, 2.095, 10.286], [2.188, 3.714, 12.115], [0.934, 4.253, 5.894], [0.819, 5.646, 11.042], [4.21, 3.451, 8.686], [7.245, 0.942, 9.6], [3.758, 1.653, 12.258], [1.082, 9.223, 8.982], [7.858, 9.868, 11.955], [0.987, 2.714, 5.272], [4.824, 3.977, 12.806], [1.383, 4.032, 7.423], [1.86, 5.415, 5.261], [4.829, 0.07, 7.548], [1.162, 3.153, 9.874], [5.662, 1.079, 10.018], [2.594, 0.757, 6.345], [7.766, 3.491, 6.34], [7.325, 3.108, 15.683], [0.278, 0.039, 5.465], [2.464, 6.873, 5.731], [5.085, 8.738, 11.252], [0.528, 1.597, 7.654], [0.21, 7.075, 10.595], [1.073, 1.298, 6.124], [2.005, 3.077, 17.789], [7.292, 3.111, 18.492], [8.507, 4.896, 18.514], [1.953, 8.599, 22.213], [0.483, 8.602, 20.819], [6.579, 0.224, 12.554], [8.454, 8.61, 20.612], [1.955, 1.597, 22.212], [8.512, 8.794, 18.539], [9.33, 0.009, 12.163], [4.245, 8.525, 16.812], [0.808, 10.35, 22.633], [9.756, 10.162, 14.69], [1.954, 5.095, 22.21], [9.871, 3.348, 21.097], [4.425, 3.295, 18.96], [7.208, 5.1, 22.197], [3.252, 6.848, 22.582], [4.617, 6.849, 21.107], [3.243, 1.56, 18.375], [3.251, 10.348, 22.588], [1.752, 7.035, 18.16], [1.546, 5.199, 15.998], [9.555, 8.749, 16.836], [8.454, 1.599, 20.615], [1.506, 1.539, 15.31], [0.486, 5.098, 20.814], [4.615, 10.349, 21.109], [0.419, 6.894, 16.526], [9.782, 3.358, 19.051], [1.373, 8.423, 15.761], [4.38, 6.876, 18.89], [3.2, 8.603, 20.627], [6.975, 5.299, 13.793], [9.325, 6.845, 18.848], [7.314, 0.282, 18.301], [9.857, 1.593, 16.743], [5.729, 8.6, 20.813], [4.618, 3.348, 21.106], [8.375, 4.803, 15.214], [4.718, 1.561, 16.993], [5.732, 1.597, 20.82], [4.39, 5.24, 16.63], [9.873, 6.849, 21.095], [3.074, 8.602, 18.417], [8.504, 6.852, 22.565], [6.061, 10.347, 22.631], [7.206, 8.6, 22.198], [8.457, 5.101, 20.612], [8.343, 8.659, 14.937], [0.807, 3.349, 22.633], [8.503, 10.352, 22.575], [3.204, 1.596, 20.626], [6.506, 7.671, 15.319], [4.944, 0.185, 11.55], [9.815, 3.525, 14.678], [7.209, 1.598, 22.203], [9.869, 10.352, 21.1], [3.252, 3.345, 22.582], [8.821, 1.619, 18.48], [0.674, 10.302, 16.073], [5.732, 5.1, 20.812], [6.062, 3.353, 22.628], [0.81, 6.846, 22.628], [7.104, 5.438, 17.097], [8.502, 3.351, 22.568], [5.606, 6.943, 16.944], [3.203, 5.095, 20.626], [0.686, 3.237, 16.165], [0.485, 1.6, 20.818], [6.063, 6.851, 22.626], [9.767, 10.38, 19.038], [4.403, 10.322, 18.991], [1.523, 10.314, 12.423], [2.051, 1.225, 13.38], [3.18, 5.381, 15.195], [2.965, 5.117, 18.341], [5.776, 10.133, 16.945], [9.707, 4.768, 16.928], [6.42, 7.265, 13.464], [8.482, 1.536, 14.704], [0.002, 8.125, 11.814], [5.744, 3.516, 17.028], [2.044, 10.382, 17.806], [4.314, 3.503, 10.332], [7.261, 10.324, 15.447], [6.16, 1.625, 19.047], [7.91, 2.452, 12.952]]}, "run_times": ["melt and quench of 2 cells with the learned potential PET-MAD, 64 runs (160 atoms): 1,886 to 5,383 s each on 4 vCPUs (AMD EPYC, Intel Xeon).", "r²SCAN relaxation, 128 runs (160 atoms): 102 to 1,441 s each on 16 vCPUs (AMD EPYC, Intel Xeon).", "HSE06 single point, 4 runs (160 atoms): 375 to 519 s each on 16 vCPUs (AMD EPYC)."]}